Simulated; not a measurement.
{"series": "Ions by the loss of F from AlF(OH)ₙ, in the gas", "what_changes": "the number of OH ligands, n", "about": "These values are gathered from the members' own records, and the series may have further members that aren't given here. A pair of members is compared in the methods that have both. The methods disagree on it if two put it in opposite orders, each by more than any stated margin, and it's otherwise too close to tell if one is within that margin. Signs are counted likewise. A percentage is null where the mean size is within the margin. Agreement between methods doesn't show that they're right.", "quantities": [{"quantity": "the threshold at 0 K of dissociative attachment, with the electron on what is lost, in eV", "methods_and_checks": ["A threshold is the least energy that an electron has to bring for the parts at rest, with no barrier or resonance calculated, and a negative one means that the step gives out energy. Single points in PySCF, in a triple-zeta basis with diffuse functions (quadruple zeta for CCSD(T)), on ωB97X-D3(BJ) structures, with a shared spin–orbit shift and, unless the value is vertical, zero-point energy. A member may never have been made. Each ion has the lowest form that any start reached. Other isomers weren't searched for, and may lie lower. Thresholds of attachment aren't checked against measurements."], "members": [{"member": "e⁻ + AlF → Al + F⁻", "ωB97M-V": 3.68, "PBE0-D3(BJ)": 3.48, "r²SCAN-D4": 3.54, "B2GP-PLYP-D3(BJ)": 3.54, "CCSD(T)": 3.61}, {"member": "e⁻ + AlF(OH) → Al(OH) + F⁻", "ωB97M-V": 1.08, "PBE0-D3(BJ)": 1.38, "r²SCAN-D4": 1.6, "B2GP-PLYP-D3(BJ)": 1.29, "CCSD(T)": 1.28}, {"member": "e⁻ + AlF(OH)2 → Al(OH)2 + F⁻", "ωB97M-V": 3.44, "PBE0-D3(BJ)": 3.25, "r²SCAN-D4": 3.3, "B2GP-PLYP-D3(BJ)": 3.36, "CCSD(T)": 3.46}], "agreement": {"margin": 0.05, "all methods": {"on_each_member's_sign": {"agree": 3, "disagree": 0}, "on_each_pair's_order": {"agree": 3, "disagree": 0}}, "PBE0-D3(BJ) against ωB97M-V": {"on_each_member's_sign": {"agree": 3, "disagree": 0}, "on_each_pair's_order": {"agree": 3, "disagree": 0}, "mean_difference": -0.03, "mean_absolute_difference_as_percent_of_the_mean_size": 8.4, "mean_absolute_difference_in_changes_between_members_as_percent_of_their_mean_size": 19.2}, "r²SCAN-D4 against ωB97M-V": {"on_each_member's_sign": {"agree": 3, "disagree": 0}, "on_each_pair's_order": {"agree": 3, "disagree": 0}, "mean_difference": 0.08, "mean_absolute_difference_as_percent_of_the_mean_size": 9.8, "mean_absolute_difference_in_changes_between_members_as_percent_of_their_mean_size": 25.4}, "B2GP-PLYP-D3(BJ) against ωB97M-V": {"on_each_member's_sign": {"agree": 3, "disagree": 0}, "on_each_pair's_order": {"agree": 3, "disagree": 0}, "mean_difference": -0.00333, "mean_absolute_difference_as_percent_of_the_mean_size": 5.2, "mean_absolute_difference_in_changes_between_members_as_percent_of_their_mean_size": 13.5}, "CCSD(T) against ωB97M-V": {"on_each_member's_sign": {"agree": 3, "disagree": 0}, "on_each_pair's_order": {"agree": 3, "disagree": 0}, "mean_difference": 0.05, "mean_absolute_difference_as_percent_of_the_mean_size": 3.5, "mean_absolute_difference_in_changes_between_members_as_percent_of_their_mean_size": 10.4}}}, {"quantity": "the threshold at 0 K of dissociative ionisation, in eV", "methods_and_checks": ["A threshold is the least energy that an electron has to bring for the parts at rest, with no barrier or resonance calculated, and a negative one means that the step gives out energy. Single points in PySCF, in a triple-zeta basis with diffuse functions (quadruple zeta for CCSD(T)), on ωB97X-D3(BJ) structures, with a shared spin–orbit shift and, unless the value is vertical, zero-point energy. A member may never have been made. Each ion has the lowest form that any start reached. Other isomers weren't searched for, and may lie lower. The check that follows covers only the members that are marked as within it. On 16 measured thresholds of dissociative ionisation (of halomethanes, three hydrides and three carbonyls), ωB97M-V is off by a mean of 0.25 eV (2.1%), which passes the limit of 3% that was set beforehand, as do its trends."], "members": [{"member": "e⁻ + AlF → Al⁺ + F + 2 e⁻", "ωB97M-V": 12.67, "PBE0-D3(BJ)": 12.79, "r²SCAN-D4": 12.98, "B2GP-PLYP-D3(BJ)": 12.77, "CCSD(T)": 12.92}, {"member": "e⁻ + AlF(OH) → Al(OH)⁺ + F + 2 e⁻", "ωB97M-V": 13.48, "PBE0-D3(BJ)": 13.49, "r²SCAN-D4": 13.6, "B2GP-PLYP-D3(BJ)": 13.5, "CCSD(T)": 13.6}, {"member": "e⁻ + AlF(OH)2 → Al(OH)2⁺ + F + 2 e⁻", "note": "Al(OH)2⁺ keeps 2 imaginary modes, of up to 89i cm⁻¹, which pushing the atoms that way didn't remove.", "ωB97M-V": 13.92, "PBE0-D3(BJ)": 13.86, "r²SCAN-D4": 14.0, "B2GP-PLYP-D3(BJ)": 13.94, "CCSD(T)": 14.05}], "agreement": {"margin": 0.05, "all methods": {"on_each_member's_sign": {"agree": 3, "disagree": 0}, "on_each_pair's_order": {"agree": 3, "disagree": 0}}, "PBE0-D3(BJ) against ωB97M-V": {"on_each_member's_sign": {"agree": 3, "disagree": 0}, "on_each_pair's_order": {"agree": 3, "disagree": 0}, "mean_difference": 0.0233, "mean_absolute_difference_as_percent_of_the_mean_size": 0.5, "mean_absolute_difference_in_changes_between_members_as_percent_of_their_mean_size": 14.4}, "r²SCAN-D4 against ωB97M-V": {"on_each_member's_sign": {"agree": 3, "disagree": 0}, "on_each_pair's_order": {"agree": 3, "disagree": 0}, "mean_difference": 0.17, "mean_absolute_difference_as_percent_of_the_mean_size": 1.3, "mean_absolute_difference_in_changes_between_members_as_percent_of_their_mean_size": 18.4}, "B2GP-PLYP-D3(BJ) against ωB97M-V": {"on_each_member's_sign": {"agree": 3, "disagree": 0}, "on_each_pair's_order": {"agree": 3, "disagree": 0}, "mean_difference": 0.0467, "mean_absolute_difference_as_percent_of_the_mean_size": 0.3, "mean_absolute_difference_in_changes_between_members_as_percent_of_their_mean_size": 6.4}, "CCSD(T) against ωB97M-V": {"on_each_member's_sign": {"agree": 3, "disagree": 0}, "on_each_pair's_order": {"agree": 3, "disagree": 0}, "mean_difference": 0.167, "mean_absolute_difference_as_percent_of_the_mean_size": 1.2, "mean_absolute_difference_in_changes_between_members_as_percent_of_their_mean_size": 10.4}}}, {"quantity": "the threshold at 0 K of dissociative attachment, with the electron on what remains, in eV", "methods_and_checks": ["A threshold is the least energy that an electron has to bring for the parts at rest, with no barrier or resonance calculated, and a negative one means that the step gives out energy. Single points in PySCF, in a triple-zeta basis with diffuse functions (quadruple zeta for CCSD(T)), on ωB97X-D3(BJ) structures, with a shared spin–orbit shift and, unless the value is vertical, zero-point energy. A member may never have been made. Each ion has the lowest form that any start reached. Other isomers weren't searched for, and may lie lower. Thresholds of attachment aren't checked against measurements."], "members": [{"member": "e⁻ + AlF → Al⁻ + F", "ωB97M-V": 6.69, "PBE0-D3(BJ)": 6.2, "r²SCAN-D4": 6.24, "B2GP-PLYP-D3(BJ)": 6.59, "CCSD(T)": 6.52}, {"member": "e⁻ + AlF(OH)2 → Al(OH)2⁻ + F", "ωB97M-V": 5.28, "PBE0-D3(BJ)": 5.15, "r²SCAN-D4": 5.36, "B2GP-PLYP-D3(BJ)": 5.38, "CCSD(T)": 5.34}], "agreement": {"margin": 0.05, "all methods": {"on_each_member's_sign": {"agree": 2, "disagree": 0}, "on_each_pair's_order": {"agree": 1, "disagree": 0}}, "PBE0-D3(BJ) against ωB97M-V": {"on_each_member's_sign": {"agree": 2, "disagree": 0}, "on_each_pair's_order": {"agree": 1, "disagree": 0}, "mean_difference": -0.31, "mean_absolute_difference_as_percent_of_the_mean_size": 5.2, "mean_absolute_difference_in_changes_between_members_as_percent_of_their_mean_size": 25.5}, "r²SCAN-D4 against ωB97M-V": {"on_each_member's_sign": {"agree": 2, "disagree": 0}, "on_each_pair's_order": {"agree": 1, "disagree": 0}, "mean_difference": -0.185, "mean_absolute_difference_as_percent_of_the_mean_size": 4.4, "mean_absolute_difference_in_changes_between_members_as_percent_of_their_mean_size": 37.6}, "B2GP-PLYP-D3(BJ) against ωB97M-V": {"on_each_member's_sign": {"agree": 2, "disagree": 0}, "on_each_pair's_order": {"agree": 1, "disagree": 0}, "mean_difference": 0.0, "mean_absolute_difference_as_percent_of_the_mean_size": 1.7, "mean_absolute_difference_in_changes_between_members_as_percent_of_their_mean_size": 14.2}, "CCSD(T) against ωB97M-V": {"on_each_member's_sign": {"agree": 2, "disagree": 0}, "on_each_pair's_order": {"agree": 1, "disagree": 0}, "mean_difference": -0.055, "mean_absolute_difference_as_percent_of_the_mean_size": 1.9, "mean_absolute_difference_in_changes_between_members_as_percent_of_their_mean_size": 16.3}}}]}